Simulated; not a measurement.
{"formula": "CaCl2", "space_group": "Pnnm", "property": "relaxed structure and ground state", "method": {"name": "PBE0", "program": "dft", "in_general": "The crystal is relaxed with density functional theory in a plane-wave PAW code, using PBE0, a hybrid functional with a quarter of exact exchange, with spin. DFT starts from a learned potential's guess (PET-MAD or PET-OMat) where that lies near the starting structure, and from the starting structure too where the guess goes far. A few collinear magnetic orders are tried wherever a moment survives, and the relaxation keeps the starting symmetry unless such an order lowers it. All this is at 0 K, for perfectly ordered crystals, without zero-point energy, spin–orbit coupling, a Hubbard U or long-range dispersion forces. Here r²SCAN relaxes each crystal first and searches its magnetic orders. PBE0 then relaxes it again on a coarser k-mesh, and its energy is corrected to the usual mesh by the change that r²SCAN shows between the two. In HSE06, where we tested it, that leaves an error of about 2 meV per atom in an insulator, and up to 20 in a metal. Where both functionals give a crystal no moments and a gap of over 0.15 eV, and r²SCAN shows that the coarser mesh displaces its structure, that is corrected in the same way."}, "structure": {"cell": {"a": 6.368, "b": 6.471, "c": 4.186}, "sites": [["Ca", "2a", 0, 0, 0], ["Cl", "4g", 0.2911, 0.3163, 0]], "relaxed_in": "PBE0", "starting_structure": "a measured one from the Crystallography Open Database", "before_relaxation": {"space_group": "Pnnm", "cell": {"a": 6.24, "b": 6.43, "c": 4.2}, "sites": [["Ca", "2a", 0, 0, 0], ["Cl", "4g", 0.275, 0.325, 0]]}}, "values": {"volume_Å3_per_atom": 28.75, "density_g_per_cm3": 2.14, "formation_energy_eV_per_atom": -2.59, "band_gap_eV": 7.62, "least_direct_gap_eV": 7.62, "magnetic_order": "none"}, "measured": ["Measured at an unlisted temperature: a = 6.240 Å, b = 6.430 Å and c = 4.200 Å (Zeitschrift für Kristallographie 90, 374, 1935; COD 1011280). Cells that old were often given in kX units, and so may be 0.2% too short. The relaxed volume is 2.4% larger. In the measured cell, the relaxed fractional coordinates put every atom within 0.12 Å of its measured place."], "notes_on_the_results": {"notes": ["Relaxed CaCl₂: space group Pnnm, 6 atoms in the primitive cell, 28.75 Å³ per atom, 2.14 g/cm³", "Neighbours: Ca has 6 Cl (4 at 2.75 and 2 at 2.76 Å) [CaCl₆ octahedron, angles 81 to 99°]. Cl has 3 Ca (2 at 2.75 and 1 at 2.76 Å).", "Formation energy: −2.590 eV per atom, from fcc Ca (space group Fm-3m) and Cl₂ molecules.", "Magnetism: no moments.", "r²SCAN had relaxed the crystal to 28.09 Å³ per atom.", "Band gap (PBE0): 7.62 eV, direct, at Γ. On this structure r²SCAN's gap is 5.95 eV, and direct."]}, "run_times": {"this_calculation": ["r²SCAN single point, 4 runs (6 atoms): from 3 s (16 k-points) to 7 s (224 k-points) on 4 vCPUs, summing to 20 s.", "r²SCAN relaxation (6 atoms, 54 k-points, 5 steps): 7 s on 4 vCPUs (Intel Xeon).", "PBE0 relaxation (6 atoms, 16 k-points, 8 steps): 17 s on 16 vCPUs (AMD EPYC).", "r²SCAN single point with band energies, 2 runs (6 atoms, 54 k-points): 5 s (bands at 14 k-points) and 7 s (bands at 93 k-points) on 4 vCPUs.", "PBE0 single point with band energies (6 atoms, 45 k-points, bands at 5 k-points): 7 s on 16 vCPUs (AMD EPYC).", "Together these used 9.0 vCPU-minutes."]}}